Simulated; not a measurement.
{"formula": "Na2ZnSn2S6", "space_group": "Fdd2", "property": "relaxed structure and ground state", "method": {"name": "LAK", "program": "VASP 6.6.1", "in_general": "The crystal is relaxed with density functional theory in VASP, a plane-wave PAW code, using LAK, a meta-GGA functional, with spin. DFT starts from a learned potential's guess (PET-MAD or PET-OMat) where that lies near the starting structure, and from the starting structure too where the guess goes far. A few collinear magnetic orders are tried wherever a moment survives, and the relaxation keeps the starting symmetry unless such an order lowers it. All this is at 0 K, for perfectly ordered crystals, without zero-point energy, spin–orbit coupling, a Hubbard U or long-range dispersion forces. VASP gives the energies, forces and stresses, and our own optimiser moves the atoms and the cell, with the stress corrected for the finite cutoff."}, "caution": "Some of these results are doubtful; see the notes after them.", "values": {"volume_Å3_per_atom": 26.23, "density_g_per_cm3": 3.11, "formation_energy_eV_per_atom": -0.891, "band_gap_eV": 2.45, "least_direct_gap_eV": 2.45, "magnetic_order": "none"}, "structure": {"cell": {"a": 13.137, "b": 24.044, "c": 7.306}, "sites": [["Na", "16b", 0.0803, 0.2026, 0], ["Zn", "8a", 0, 0, 0.2385], ["Sn", "16b", 0.122, 0.1115, 0.5163], ["S", "16b", 0.0423, 0.422, 0.5576], ["S", "16b", 0.0561, 0.3657, 0.0767], ["S", "16b", 0.1038, 0.2673, 0.6744]], "relaxed_in": "LAK", "starting_structure": "a measured one from the Crystallography Open Database", "before_relaxation": {"space_group": "Fdd2", "cell": {"a": 12.951, "b": 23.58, "c": 7.285}, "sites": [["Na", "16b", 0.0803, 0.2028, 0], ["Zn", "8a", 0, 0, 0.2381], ["Sn", "16b", 0.1234, 0.1115, 0.511], ["S", "16b", 0.0374, 0.4209, 0.5546], ["S", "16b", 0.0545, 0.364, 0.0696], ["S", "16b", 0.1035, 0.266, 0.6728]]}}, "measured": ["Measured at an unlisted temperature: a = 12.951 Å, b = 23.580 Å and c = 7.285 Å (Yohannan and Vidyasagar, Journal of Solid State Chemistry, 2016; COD 1561496). The relaxed volume is 3.7% larger. In the measured cell, the relaxed fractional coordinates put every atom within 0.07 Å of its measured place."], "notes_on_the_results": {"notes": ["Relaxed Na₂ZnSn₂S₆: space group Fdd2, 22 atoms in the primitive cell, 26.23 Å³ per atom, 3.11 g/cm³", "Neighbours: Na has 5 S (4 at 2.83 to 2.90 and 1 at 3.43 Å) [2 more S at 3.93 to 3.97 Å]. Zn has 4 S (2 at 2.36 and 2 at 2.39 Å) [ZnS₄ tetrahedron, angles 105 to 112°]. Sn has 4 S at 2.38 to 2.46 Å [SnS₄ tetrahedron, angles 101 to 115°]. S1 has 1 Zn at 2.36 Å, 1 Sn at 2.39 Å (Zn–S–Sn 104°) and 2 Na at 2.90 and 3.43 Å. S2 has 2 Sn at 2.44 and 2.46 Å (102° apart) and 1 Na at 2.86 Å. S3 has 1 Sn at 2.38 Å, 1 Zn at 2.39 Å (Sn–S–Zn 103°) and 2 Na at 2.83 and 2.86 Å. The shortest Na–Sn distance is 3.69 Å, Zn–Sn 3.73 Å and Sn–Sn 3.81 Å.", "Formation energy: −0.891 eV per atom, from bcc Na (space group Im-3m), hcp Zn (space group P6_3/mmc), grey Sn (space group Fd-3m) and orthorhombic S₈ (space group Fddd).", "Magnetism: no moments survive from a start with parallel spins.", "Band gap (LAK): 2.45 eV, direct, at Γ.", "With the PAW file Sn_sv_GW, LAK's forces can be rough on this run's grid, so the atoms' positions and the cell may be slightly off, and with them the gap and its edges' k-points."], "on_the_method": {"caveats": ["With the PAW file Sn_sv_GW, LAK's forces can be rough on this run's grid, so the atoms' positions and the cell may be slightly off, and with them the gap and its edges' k-points."]}}, "run_times": {"this_calculation": ["VASP, LAK single point (22 atoms, 12 k-points, spin-polarised, light settings): 16 min on 4 vCPUs (AMD EPYC).", "VASP, LAK single point (22 atoms, 48 k-points): 8.1 min on 16 vCPUs (Intel Xeon).", "The learned potential PET-OMat, finite-difference Hessian to precondition DFT's relaxation (22 atoms): 12 s on 4 vCPUs (AMD EPYC).", "VASP, LAK relaxation (22 atoms, 12 k-points, 4 steps): 18 min on 16 vCPUs (Intel Xeon).", "VASP, LAK single point with band energies (22 atoms, 20 k-points, bands at 42 k-points): 28 min on 16 vCPUs (AMD EPYC).", "Together these used 16 vCPU-hours."]}}